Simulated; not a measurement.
{"formula": "BiZnIn2O6", "space_group": "R3", "property": "relaxed structure and formation energy", "method": {"name": "r²SCAN", "program": "dft", "known_error": "On oxides and halides in our tests, it missed measured formation enthalpies by 0.07 eV per atom and volumes by 1% on average. Its competing phases and elements may have used any of our builds. Put on one zero, their energies agreed within 0.13 meV per atom in nine of ten, but about one magnetic run in fifty ended in another state."}, "notes": ["A learned potential took the relaxation's first steps, and DFT finished it. No distortion of lower symmetry was looked for, except any that an order of spins or orbitals brings, so the crystal may be unstable against one.", "The values with spin–orbit coupling rest on a further run, with no atom moved and the spins started along c. All the others leave it out. In our tests on four compounds of Pb, formation energies lay 0.12 eV per atom below measured enthalpies on average without the coupling, and 0.03 below with it.", "The hull is built from a list of measured and predicted phases of these elements, in the same method. Most of those were relaxed by a learned potential and then loosely by DFT, which in a few left the potential's cell as it was.", "Without spin–orbit coupling, which lowers free atoms of Tl, Pb, Bi and Po, the cohesive energy is too high.", "A label such as In1 counts that element's sites, in the structure's order.", "Our list of phases has no other structure of this formula, so none was compared.", "Its gap is called direct or indirect in the zone of the magnetic cell, which is twice as large as the crystal's primitive cell and folds its bands.", "The gap of an oxide of Zn, Cd, In or tetravalent Sn in r²SCAN is often half the real one.", "r²SCAN can choose the wrong magnetic order, or give one to a crystal that really has none."], "caution": "Some of these results are doubtful; see the notes after them.", "structure": {"cell": {"a": 5.526, "c": 14.569}, "sites": [["Bi", "3a", 0, 0, 0], ["Zn", "3a", 0, 0, 0.4994], ["In", "3a", 0, 0, 0.2144], ["In", "3a", 0, 0, 0.7182], ["O", "9b", 0.0053, 0.7015, 0.111], ["O", "9b", 0.0515, 0.3722, 0.2759]], "relaxed_in": "r²SCAN", "before_relaxation": {"source": "a calculated one from the Alexandria database", "space_group": "R3", "cell": {"a": 5.597, "c": 14.813}, "sites": [["Bi", "3a", 0, 0, 0], ["Zn", "3a", 0, 0, 0.4985], ["In", "3a", 0, 0, 0.2131], ["In", "3a", 0, 0, 0.7161], ["O", "9b", 0.0053, 0.7016, 0.1092], ["O", "9b", 0.0497, 0.3732, 0.2735]]}}, "values": {"formation_energy_eV_per_atom": -1.488, "energy_above_hull_meV_per_atom": 97, "cohesive_energy_eV_per_atom": 4.05, "band_gap_eV": 0.11, "gap_is_direct": false, "least_direct_gap_eV": 0.47, "density_g_per_cm3": 7.76, "volume_Å3_per_atom": 12.84, "magnetic_order": "antiferromagnetic", "kind_of_order_is_decided_in_this_method": true, "net_moment_μB_per_formula_unit": 0.0, "formation_energy_with_spin_orbit_eV_per_atom": -1.439, "band_gap_with_spin_orbit_eV": 0.1, "dimensions_of_bonding": 3, "is_polar": true, "nearest_neighbours_Å": {"Zn–O": 2.08, "In–O": 2.13, "Bi–O": 2.19}, "neighbours": {"Bi": "6 O (3 at 2.19 and 3 at 2.32 Å) [BiO₆ octahedron, angles 77 to 106°]", "Zn": "6 O (3 at 2.08 and 3 at 2.26 Å) [ZnO₆ octahedron, angles 75 to 106°]", "In1": "6 O (3 at 2.13 and 3 at 2.24 Å) [InO₆ octahedron, angles 80 to 104°]", "In2": "6 O (3 at 2.14 and 3 at 2.25 Å) [InO₆ octahedron, angles 76 to 105°]", "O1": "1 Zn at 2.08 Å, 2 In at 2.14 and 2.24 Å and 1 Bi at 2.32 Å", "O2": "2 In at 2.13 and 2.25 Å, 1 Bi at 2.19 Å and 1 Zn at 2.26 Å"}, "shortest_distances_of_other_pairs_Å": {"Bi–In": 3.12, "Zn–In": 3.19, "In–In": 3.98}, "lowest_mixture_of_other_formulas": [{"formula": "In2O3", "space_group": "Ia-3", "share_of_atoms": 0.417, "formation_energy_eV_per_atom": -1.851, "structure_is_from": "the Materials Project"}, {"formula": "Bi3InO7", "space_group": "Ima2", "share_of_atoms": 0.367, "formation_energy_eV_per_atom": -1.325, "structure_is_from": "our own calculations"}, {"formula": "ZnO", "space_group": "P6_3mc", "share_of_atoms": 0.2, "formation_energy_eV_per_atom": -1.636, "structure_is_from": "the Materials Project"}, {"formula": "O2", "space_group": "C2/m", "share_of_atoms": 0.017, "formation_energy_eV_per_atom": -0.028, "structure_is_from": "the Materials Project"}], "energy_above_that_mixture_meV_per_atom": 97}, "notes_on_the_results": {"notes": ["Through its 6 O, Bi shares a face with 1 In, edges with 3 In, and corners with 6 Zn and 3 In. Through its 6 O, Zn shares a face with 1 In, edges with 3 In, and corners with 6 Bi and 3 In. Through its 6 O, In1 shares a face with 1 Bi, edges with 3 Zn, and corners with 3 Bi and 6 In (In–O–In 130 to 135°). Through its 6 O, In2 shares a face with 1 Zn, edges with 3 Bi, and corners with 3 Zn and 6 In (In–O–In 130 to 135°).", "The formation energy is relative to rhombohedral Bi, hcp Zn, tetragonal In and O₂ molecules.", "Spin–orbit coupling changes the gap by at most a third, and on average narrows the direct gaps by under a third of the least one, so the bands are taken not to be inverted by it.", "By the formula's charges, its Bi has a partly filled s shell, so in the real crystal those ions may split into two valences, and have no moments. In our tests the lowest forms of BaBiO₃, SrBiO₃ and BiO₂ had two Bi sites and no moments."]}, "run_times": {"relaxation_and_ground_state": ["The learned potential PET-MAD, first guess at the structure, which DFT may not use (10 atoms): 13 s on 4 vCPUs (AMD EPYC).", "r²SCAN single point, 5 runs (10 atoms): from 9 s (162 k-points, light settings) to 17 s (4×4×4 k-mesh, spin-polarised) on 4 vCPUs, summing to 69 s.", "r²SCAN single point, 10 runs: from 8 s (10 atoms, 9×9×9 k-mesh) to 92 s (20 atoms, 392 k-points, spin-polarised) on 16 vCPUs, summing to 3.8 min.", "r²SCAN relaxation, 2 runs (10 atoms, 7×7×7 k-mesh): 13 s (6 steps) and 23 s (spin-polarised, 7 steps) on 16 vCPUs (AMD EPYC).", "r²SCAN single point with band energies, 4 runs (20 atoms, spin-polarised): from 32 s (54 k-points, bands at 14 k-points) to 2.0 min (392 k-points, bands at 260 k-points) on 16 vCPUs, summing to 4.8 min.", "r²SCAN+SOC single point with band energies, 2 runs (20 atoms, 54 k-points): 44 s (bands at 14 k-points) and 45 s (with a search for the band edges over many further k-points) on 16 vCPUs (AMD EPYC).", "Together these used 2.9 vCPU-hours."]}}